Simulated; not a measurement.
{"formula": "Sc2Se2S", "space_group": "C2/m", "property": "point defect", "of": {"defect": "Se vacancy"}, "method": {"name": "r²SCAN supercell at one k-point, searched from several starting structures in PBEsol, corrected for its size, and set against HSE06's band edges", "program": "VASP 6.6.1, with our DFT code for the band edges and the permittivity, and pydefect 0.10.1 for the correction", "known_error": "Seven anion vacancies' levels were 0.6 eV from measured ones on average; formation energies were 0.5 eV off for Schottky and Frenkel pairs, nearly all in halides, and a like calculation of neutral oxygen vacancies was 0.8 eV off."}, "notes": ["Charges from +2 to 0 were calculated, in a supercell of 50 atoms whose images lie 10.5 Å apart. There, at one mean-value k-point, away from Γ, VASP relaxed five defect structures with PBEsol, and then, with r²SCAN, the best at each charge that the defect held. A relaxation stops, often at its first step in the second functional, once it is predicted to gain under 4 meV more in the first or 8 meV in the second, and that gain is counted. One that runs out of steps may have up to 50 meV left. The size correction (after Kumagai and Oba) uses a static permittivity of 21 to 25 by axis."], "caution": "Some of these results are doubtful; see the notes after them.", "values": {"host_band_gap_eV": 1.53, "stable_charges": [2, 1, 0], "further_charges_may_be_stable": true, "transition_levels": [{"charges": "+2/+1", "above_valence_band_eV": 1.48, "below_conduction_band_eV": 0.05, "kind": "shallow donor"}, {"charges": "+1/0", "above_valence_band_eV": 1.52, "below_conduction_band_eV": 0.01, "kind": "shallow donor"}], "formation_energy_with_fermi_level_at_valence_band_top_eV": {"+2": -0.26, "+1": 1.22, "0": 2.73}, "formation_energy_with_fermi_level_in_mid_gap_eV": 1.27, "growth_for_these_energies": {"favours_the_defect": "most", "chemical_potentials_from_elements_at_0_K_eV": {"Se": -1.54}, "in_equilibrium_with": ["the phases into which the crystal would decompose, in its place", "solid Sc₂S₃ from the Materials Project", "solid Sc₂Se₃ from the Materials Project", "solid Sc₃S₄ (structure by analogy)"]}, "opposite_growth": {"chemical_potentials_from_elements_at_0_K_eV": {"Se": 0.0}, "in_equilibrium_with": ["the phases into which the crystal would decompose, in its place", "elemental Se"], "adds_to_formation_energy_eV": 1.54}}, "structure": {"cell": {"a": 6.524, "b": 11.458, "c": 6.487, "beta": 107.19}, "sites": [["Sc", "2a", 0, 0, 0], ["Sc", "2d", 0, 0.5, 0.5], ["Sc", "4g", 0, 0.3376, 0], ["Se", "8j", 0.2422, 0.164, 0.252], ["S", "4i", 0.2746, 0, 0.7685]], "relaxed_in": "r²SCAN", "starting_structure": "a calculated one, made by putting other elements into a structure from the Materials Project or the Crystallography Open Database and relaxing it with the learned potential PET-OMat"}, "ground_state": {"method": "r²SCAN", "program": "our DFT code", "energy_above_hull_meV_per_atom": 8, "magnetic_order": "none"}, "notes_on_the_results": {"notes": ["Aligned by the mean electrostatic potential, HSE06's valence-band top lies 0.23 eV below r²SCAN's, and its conduction-band bottom 0.28 eV above r²SCAN's, whose gap is 1.02 eV with the supercell's settings. Unless it is said below, a deep level stays put while those edges move, so its depth changes by that edge's shift.", "The level (+2/+1) is shallow: no deeper state of its electron was found by a search that began in PBEsol, and a hydrogen-like model with a calculated band mass of 0.46 free-electron masses binds it by roughly 0.049 eV. The level (+1/0) is shallow: no deeper state of its electron was found by a search that began in PBEsol, and a hydrogen-like model with a calculated band mass of 0.46 free-electron masses binds it by roughly 0.012 eV.", "At a charge of +2, its 4 nearest Sc (at first 2.67 to 2.76 Å away) move about 0.3 Å outwards.", "These energies put the crystal 8 meV per atom above its competing phases of other formulas, which is within the functional's error, so it is taken as level with them, which narrows the chemical potentials' range or fixes them.", "No run was made at a negative charge, since the search stops where PBEsol shows no level of the defect's own for more electrons, so such a state isn't ruled out.", "With the Fermi level less than 0.13 eV above the valence-band top its energy is below zero, so it would form until it had pushed the Fermi level back.", "The remaining notes are on the crystal's structure and ground state.", "At its size, the gap in r²SCAN is typically 20 to 40% too narrow, by our tests, and can be under half the real one."]}, "run_times": {"this_property": ["Our DFT code, r²SCAN single point (10 atoms, 36 k-points): 5 s on 4 vCPUs (AMD EPYC 9R45).", "Our DFT code, HSE06 single point with band energies (10 atoms, 80 k-points, bands at 2 k-points): 2.6 min on 16 vCPUs (Intel Xeon).", "Our DFT code, r²SCAN single point with band energies (10 atoms, 100 k-points, bands at 4 k-points): 13 s on 4 vCPUs (Intel Xeon 6975P-C).", "Our DFT code, r²SCAN DFPT Γ-point phonons, permittivity and Born charges with their ground state (10 atoms, 80 k-points, further k-points of its own for the field's response): 3.5 min on 4 vCPUs (Intel Xeon Gold 6455B).", "pydefect, finite-size charge corrections, 4 runs: 2 to 3 s each on 4 vCPUs (AMD EPYC), summing to 10 s.", "Its runs, timed or not, include those on the perfect crystal, and any on an element, but not those behind its hull of competing phases."]}}